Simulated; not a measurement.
{"formula": "Sr2PtAuN", "space_group": "P4/mmm", "property": "optical response and colour of a metal", "method": {"name": "r²SCAN", "program": "dft", "known_error": "In our tests on 21 metals, its reflectance near 633 nm missed the measured one by 4 percentage points in the median, but by 19 to 28 in copper, TiN and AuAl₂, and in an earlier test by 38 in VN."}, "notes": ["The spectrum is that of independent particles, without local fields or spin–orbit coupling. The free electrons' damping isn't calculated, but taken as 0.1 eV. The transitions between bands are smeared by 0.1 eV, and their lifetimes, which would smooth peaks and dips, are left out.", "r²SCAN puts the filled d bands of Au too high, so any transitions from them begin too low, in a true metal by some tenths of an eV.", "The lowest plasmon is taken as the first energy at which ε₁ rises through zero with an ε₂ under 2, or under 5 if that zero is sharp. The strongest peak of energy loss can lie far higher."], "structure": {"cell": {"a": 5.383, "c": 3.843}, "sites": [["Sr", "2e", 0, 0.5, 0.5], ["Pt", "1a", 0, 0, 0], ["Au", "1c", 0.5, 0.5, 0], ["N", "1b", 0, 0, 0.5]], "relaxed_in": "r²SCAN", "starting_structure": "a calculated one from the Alexandria database"}, "values": {"unscreened_plasma_energy_of_free_electrons_eV": 4.38, "least_unscreened_plasma_energy_over_polarisations_eV": 3.48, "polarisation_of_plasmon_and_onset": "along c", "lowest_plasmon_eV": 3.56, "interband_onset_eV": null, "width_of_clear_window_above_plasmon_eV": 0.0, "reflectance_percent": {"450 nm": 36, "550 nm": 38, "633 nm": 42, "650 nm": 42}, "permittivity_at_633_nm": {"ε1": -1.9, "ε2": 4.2}, "dip_in_reflectance": {"wavelength_nm": 470, "reflectance_percent": 35}, "interband_ε2": {"0.5 eV": 28, "0.75 eV": 20, "1 eV": 11, "1.25 eV": 8.5, "1.5 eV": 5.8, "2 eV": 3.9, "3 eV": 6.0, "5 eV": 4.1}, "plasmonic_quality_−ε1/ε2_at_633_nm": 0.45, "colour_CIELAB": {"L*": 68, "a*": 2, "b*": 3, "C*": 4}, "sunlight_absorbed_by_an_opaque_piece_percent": 50, "daylight_through_a_10_nm_film_percent": 57, "width_of_hyperbolic_range_eV": 0.42, "absorption_of_a_small_sphere_in_water_um2_per_um3": {"400 to 700 nm": 25, "700 to 1350 nm": 12}, "mean_interband_ε2_from_800_to_2500_nm": 14}, "ground_state": {"method": "r²SCAN", "program": "dft", "energy_above_hull_meV_per_atom": 33, "magnetic_order": "none"}, "notes_on_the_results": {"notes": ["A reflectance is a flat surface's at normal incidence, and the colour is that of its mirror reflection in daylight. They and ε are means over polarisations. The film is free-standing, and the sunlight is AM1.5G. The sphere is far smaller than the wavelength, and a value for a range is a mean over photon energy. The dip is the lowest clear local minimum from 390 to 750 nm, and its place is only rough.", "The crystal is so anisotropic that the film is calculated from the whole tensor of ε, and not from its mean. The film's value is the daylight that passes through flat grains which are much wider than the wavelength, averaged over all their orientations, for unpolarised light that falls face on. A single crystal 10 nm thick would pass 51 to 67%, depending on its orientation. A film whose grains are far smaller than its thickness would pass 57%, by Bruggeman's effective medium. We haven't tested either model of the grains against a measured film, and grains of a size between them can give a value outside both.", "The free electrons' plasma energy is 4.38 eV (3.5 across c and 5.8 along c). The plasmon is given for light polarised along c, where the crystal conducts best. With the transitions between bands, the lowest plasmon lies at 3.56 eV, where that polarisation's ε₁ rises through zero and ε₂, with the free electrons' part, is 2.2. With such a loss a zero counts only if its width is under a fifth of its energy, and this one's width is 0.63 eV. By axis, the lowest plasmons are: none under 8 eV (a zero at 1.40 eV is too damped) across c and 3.56 eV along c.", "Up to 8 eV, the mean ε₂ of the transitions between bands has a local peak of 9.1 at 3.3 eV. For light polarised along c, the ε₂ of the transitions between bands is already over 1 at 0.3 eV, the lowest energy that is looked at, so no onset is given. It is over 1 at the plasmon, so no clear window, in which it would stay under 1, opens there.", "At 633 nm, by axis, ε is 2.9 + 4.2i across c and −11 + 4.1i along c. Depending on the polarisation, it reflects 21% across c and 83% along c, a contrast of 62 points.", "The absorption of a small sphere of it in water has no strong, clear peak between 0.5 and 5 eV, but rises to 61 μm² per μm³ by 5 eV. The sphere's plasmon needs ε₁ near −3.5 and a small ε₂.", "From 2.16 eV to 2.58 eV the crystal is hyperbolic: ε₁ is negative for one polarisation and positive for another, and in both larger in size than ε₂. The loss matters least at 2.43 eV, where ε is 5.6 + 3.5i across c and −5.3 + 3.2i along c. Its lower end is set by the positive ε₁, and just beyond it ε is 3.7 + 3.7i across c. Its upper end is set by the negative ε₁, and just beyond it ε is −3.7 + 3.7i along c."]}, "run_times": {"this_property": ["r²SCAN single point with independent-particle optics (5 atoms, 504 k-points, 252-point k-mesh for the optics, 80 bands, k·p interpolation between the k-points): 44 s on 4 vCPUs (AMD EPYC)."]}}